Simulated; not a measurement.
{"formula": "KCoSnO4", "space_group": "P2/m", "property": "effective masses", "method": {"name": "r²SCAN+U without spin–orbit coupling or phonons, as the bare bands' conductivity masses, averaged over each edge's carriers at 300 K", "program": "The DFT code and BoltzTraP2 26.3.1", "known_error": "We have no test on the edges of a gap that may lie between d levels, whose masses depend strongly on the functional and the U."}, "notes": ["A carrier's mass is the harmonic mean over directions.", "The distance to the next band is the least at one k-point, among the states within 0.1 eV of the edge.", "Coordinates of k are in the reciprocal axes of the conventional cell.", "The remaining notes are on the crystal's structure and ground state.", "In a compound of low-spin Fe, Co or Ni without moments, the gap in r²SCAN+U can be too wide as well as too narrow."], "structure": {"cell": {"a": 5.149, "b": 3.053, "c": 6.282, "beta": 90.98}, "sites": [["K", "1a", 0, 0, 0], ["Co", "1c", 0, 0, 0.5], ["Sn", "1h", 0.5, 0.5, 0.5], ["O", "2m", 0.3206, 0, 0.6652], ["O", "2n", 0.145, 0.5, 0.3416]], "relaxed_in": "r²SCAN+U (U = 2.3 eV on Co)", "starting_structure": "a calculated one, made by putting other elements into a structure from the Materials Project or the Crystallography Open Database and relaxing it with the learned potential PET-OMat"}, "values": {"electron_mass_mₑ": 1.7, "electron_masses_by_direction_mₑ": {"along a": 0.97, "along b": 1.5, "along c": 13}, "electron_density_of_states_mass_mₑ": 2.5, "effective_density_of_conduction_states_at_300_K_per_cm3": 9.7e+19, "conduction_bottom_at": "zone-boundary point k = (0.5, 0, −0.5)", "distance_to_the_next_conduction_band_eV": 0.62, "hole_mass_mₑ": 2.7, "hole_masses_by_direction_mₑ": {"at 8° from a": 1.4, "along b": 3.2, "at 8° from the normal to the ab plane": 12}, "hole_density_of_states_mass_mₑ": 3.9, "effective_density_of_valence_states_at_300_K_per_cm3": 1.9e+20, "valence_top_at": "zone-boundary point k = (0.5, 0.5, −0.5)", "distance_to_the_next_valence_band_eV": 0.11}, "ground_state": {"method": "r²SCAN+U", "program": "dft", "energy_above_hull_meV_per_atom": 34, "magnetic_order": "none"}, "run_times": {"this_property": ["r²SCAN+U single point with band energies (7 atoms, 378 k-points, bands at 154 k-points): 13 s on 4 vCPUs (AMD EPYC).", "r²SCAN+U single point with band energies, 4 runs (7 atoms, 378 k-points): from 5 s (bands at 298 k-points) to 10 s (bands at 258 k-points) on 16 vCPUs, summing to 30 s.", "BoltzTraP2, band interpolation and Boltzmann transport (7 atoms, 5 bands, 670 irreducible k-points): 13 s on 4 vCPUs (Intel Xeon).", "Together these used 9.7 vCPU-minutes."]}}